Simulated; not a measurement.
{"formula": "Ge", "crystal": "Ge", "space_group": "Fd-3m", "property": "how much a point defect lowers the lattice thermal conductivity", "of": {"defect": "Er on Ge's site", "site": "8a (0.125, 0.125, 0.125)", "charge": -1, "unpaired_electrons": 0, "masses_amu": {"Er": 167.3, "Ge": 72.6}, "1e20_per_cm3_as_percent_of_the_atoms": 0.23}, "method": {"programs": "VASP 6.6.1, with our own scripts for the relaxations and force constants", "steps": ["The defect's spin and starting structure were taken from a separate search of ours in VASP, among several structures. By that search's energies in r²SCAN, set against HSE06's band edges, this is its stable charge for Fermi levels from 0.06 to 0.76 eV above the valence-band top, in a gap of 0.76 eV.", "The aim was to relax it in r²SCAN in supercells of 64 and 216 sites, and in HSE06 and PBEsol in 64, in a uniform background charge, and to take its force constants from moving the nearby atoms by ±0.02 Å, for its scattering of phonons. The runs have a cutoff of 420 eV and one k-point, away from Γ, but for r²SCAN's relaxation in the small supercell, which has 4 symmetric ones."], "sites_in_the_supercells": {"small": 64, "large": 216}}, "no_result": "Its force constants in r²SCAN, in the small supercell, leave one distortion unstable, but relaxing along that gained under 1 meV. So either its well is too flat for these force constants to resolve, or the single k-point has softened it, and no harmonic scattering rates can be given.", "structure": {"host": {"cell_in_Å": {"r²SCAN": {"a": 5.68}, "HSE06": {"a": 5.675}, "PBEsol": {"a": 5.701}}, "sites_in_r²SCAN": [["Ge", "8a", 0.125, 0.125, 0.125]], "origin_choice": 2, "starting_structure": "a measured one from the Crystallography Open Database"}}, "notes": ["VASP prints its BRMIX warning once in a charged cell's first, rough run, since that starts from neutral atoms' density. That one is harmless."], "run_times": ["r²SCAN relaxation in VASP, 2 runs (64 atoms): 281 to 554 s each on 32 vCPUs (AMD EPYC, Intel Xeon).", "r²SCAN relaxation in VASP, 2 runs (64 atoms): 72 to 84 s each on 16 vCPUs (AMD EPYC).", "r²SCAN force constants in VASP, 2 runs (64 atoms): 1,716 to 3,650 s each on 16 vCPUs (AMD EPYC).", "the change in the force constants, and the supercell's stability, 2 runs: 2 s each on 4 vCPUs (AMD EPYC)."]}